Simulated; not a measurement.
{"formula": "HgZnSe2", "space_group": "Pmn2_1", "property": "refractive index and optical absorption", "method": {"name": "r²SCAN+rVV10 by independent particles, moved to HSE06's gap, without excitons, local fields, phonons or spin–orbit coupling", "program": "dft", "known_error": "In our tests on 54 crystals with direct gaps over 1.2 eV, it missed the refractive index measured below the gap by 3% on average, while Abbe numbers were about a quarter too high, and absorption near the edge was often only half the measured."}, "caution": "Some of these results are doubtful; see the notes after them.", "structure": {"cell": {"a": 4.126, "b": 7.275, "c": 6.785}, "sites": [["Hg", "2a", 0, 0.0999, 0], ["Zn", "2a", 0, 0.4208, 0.4967], ["Se", "2a", 0, 0.1036, 0.6089], ["Se", "2a", 0, 0.4406, 0.134]], "relaxed_in": "r²SCAN+rVV10", "starting_structure": "a calculated one from the Alexandria database"}, "values": {"refractive_index_at_long_wavelengths": 2.81, "electronic_permittivity": 7.9, "refractive_index_at_589_nm": 2.92, "refractive_index_at_589_nm_by_polarisation": {"along a": 2.84, "along b": 3.0, "along c": 2.91}, "birefringence_at_long_wavelengths": 0.099, "birefringence_at_589_nm": 0.165, "abbe_number": null, "onset_of_direct_absorption_at_1_per_μm_eV": 0.94, "onset_above_band_gap_eV": 0.09, "onset_of_direct_absorption_at_10_per_μm_eV": 2.5, "direct_absorption_at_589_nm_per_μm": 7.6, "efficiency_of_an_ideal_solar_cell_0.5_μm_thick_by_direct_absorption_percent": 25.2}, "ground_state": {"method": "r²SCAN+rVV10", "program": "dft", "energy_above_hull_meV_per_atom": 33, "magnetic_order": "none"}, "notes_on_the_results": {"notes": ["Every transition is moved up by 0.52 eV, which makes the least direct gap 0.85 eV, as in HSE06. That is also its band gap.", "The transition across r²SCAN+rVV10's least direct gap, at Γ, is allowed: its Kane energy 2|p|²/m is 2.85 eV, as a mean over polarisations (8.5 along a, 0.00 along b and 0.00 along c).", "Some polarisation reaches 1 per μm at 0.86 eV, and at 1.21 eV all of them do, a spread of 0.36 eV. By axis, it is first reached at 0.86 eV along a, 1.14 eV along b and 1.21 eV along c.", "Up to 8 eV, the mean ε₂, smoothed, has peaks of 8.4 at 4.8 eV and 9.2 at 7.0 eV.", "Light of 589 nm lies above the direct gap, so the index there is the real part of a complex one, which we haven't tested and which can change fast with the wavelength. The mean index rises by 0.0595 from 656 to 486 nm, for an Abbe number of 32.2, which doesn't count, since the crystal absorbs at or near those wavelengths.", "Sunlight (AM1.5G) offers 52.3 mA/cm² above the band gap of 0.85 eV, of which a film 500 nm thick on a mirror, with no reflection at its front, absorbs 48.7. With only the radiative loss of a perfect absorber with that gap, a film's efficiency would be 25.2%. That is as uncertain as the absorption near the edge.", "The shift exceeds the gap that it corrects, so the strength of the absorption near the edge is uncertain. If p, d or f levels of Hg form a band edge, spin–orbit coupling mixes them, which can shrink the spread between polarisations.", "Spin–orbit coupling, which is left out, narrows the least direct gap by 0.07 eV, and may move the onsets by as much.", "The onsets share the error of HSE06's gap. In our tests on 27 semiconductors to which it gave under 1 eV, HSE06 missed the measured gap by 0.2 eV on average.", "The remaining notes are on the crystal's structure and ground state.", "Another structure of this formula, one from Alexandria in space group I-42d, lies 17 meV per atom below the crystal.", "In r²SCAN+rVV10, a gap as narrow as this crystal's is often half the real one, or less."]}, "run_times": {"this_property": ["HSE06 single point with band energies (8 atoms, 108 k-points, bands at 2 k-points): 48 s on 16 vCPUs (AMD EPYC).", "r²SCAN+rVV10 single point with independent-particle optics, 2 runs (8 atoms, 160 k-points): 42 s (1 k-point for the optics, 11 empty bands) and 9.0 min (38 empty bands) on 4 vCPUs (AMD EPYC).", "Together these used 52 vCPU-minutes."]}}